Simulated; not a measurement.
{"formula": "GeVO2", "space_group": "C2/m", "property": "lattice thermal conductivity", "of": {"temperature_K": 300}, "method": {"name": "harmonic phonons by finite displacements in r²SCAN+U", "program": "Our DFT code for the forces and phonopy 4.13 for the interpolation, with our own scripts for the force constants and sums", "known_error": "In our tests of r²SCAN, 11 of 136 crystals with a measured structure had an imaginary mode, and in 7 crystals whose lowest mode was at 20i to 73i cm⁻¹, VASP's lay within 9 cm⁻¹ of it."}, "notes": ["The electrons are smeared by 0.15 eV, which weakens any anomaly that comes from the Fermi surface.", "r²SCAN can invent an imaginary mode in a magnetic metal: in our test it gave a stable ferromagnet (hcp Co) a large one, in two programs.", "The k-points can move a metal's low modes far: in our tests a denser mesh raised one by half in one metal, and made a large imaginary one real in another.", "The spectrum is that of this magnetic state, and weak moments that the real metal lacks could hide an instability.", "Wavevectors q are in the reciprocal axes of the conventional cell.", "The remaining notes are on the crystal's structure and ground state.", "r²SCAN+U can choose the wrong magnetic order, or give one to a crystal that really has none.", "With a U, an order of the d orbitals can distort a crystal far more than it really does."], "caution": "Some of these results are doubtful; see the notes after them.", "structure": {"cell": {"a": 5.191, "b": 2.938, "c": 6.555, "beta": 104.27}, "sites": [["Ge", "2a", 0, 0, 0], ["V", "2d", 0, 0.5, 0.5], ["O", "4i", 0.108, 0, 0.333]], "relaxed_in": "r²SCAN+U (U = 1 eV on V)", "starting_structure": "a calculated one from the Alexandria database"}, "values": {"conductivity_W_per_m_K": null}, "ground_state": {"method": "r²SCAN+U", "program": "our DFT code", "energy_above_hull_meV_per_atom": 180, "magnetic_order": "antiferromagnetic"}, "notes_on_the_results": {"notes": ["No conductivity was calculated, since the Boltzmann equation needs every phonon to be real.", "The imaginary modes weren't calculated again with more k-points, although too few can make one where the bands are steep.", "There are imaginary modes at 7 of the 12 wavevectors that were calculated. The lowest calculated mode is 174i cm⁻¹ at q = (1/2, 1/2, 0). It has 68% of its kinetic energy on Ge and 32% on O, and moves the atoms mostly along c. So the crystal, as calculated, would distort at 0 K, unless zero-point motion prevents it. Heat can make such a structure stable, which harmonic phonons can't show.", "Its d or f orbitals are ordered, and how its modes split depends on which of their states the search found.", "The remaining notes are on the crystal's structure and ground state.", "The crystal's relaxation began in space group R-3m with 4 atoms in the primitive cell, and didn't keep that symmetry.", "Against the structure on which the magnetic orders were first compared, the lowest one's relaxation strains the crystal by up to 1.4%.", "The crystal comes out as a metal with its U, which suits insulators: a U favours moments, and an order of charges or orbitals that would open a gap can be missed."]}, "run_times": {"this_property": ["Our DFT code, r²SCAN+U single point, 54 runs (spin-polarised): from 80 s (8 atoms, 1,440 k-points) to 24 min (24 atoms, 480 k-points) on 16 vCPUs (AMD EPYC), summing to 4.9 h.", "Our DFT code, r²SCAN+U single point, 19 runs (48 atoms, 240 k-points, spin-polarised): 4.8 to 12 min each on 32 vCPUs (AMD EPYC), summing to 1.9 h.", "phonopy, phonon spectrum and thermal properties from given force constants (4 atoms): 2 s on 4 vCPUs (Intel Xeon).", "phonopy, phonon density of states from given force constants (4 atoms): 2 s on 4 vCPUs (Intel Xeon).", "Together these used 139 vCPU-hours."]}}